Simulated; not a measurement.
{"formula": "BaMg2P2", "space_group": "P-3m1", "property": "point defect", "of": {"defect": "O on P's site"}, "method": {"name": "HSE06 supercell at one k-point, with the atoms held where r²SCAN+rVV10 left them after a search in PBEsol, and corrected for its size", "program": "VASP 6.6.1, with our DFT code for the band gap and the permittivities, and pydefect 0.10.1 for the correction", "known_error": "Twenty donors' levels were 0.13 eV from measured ones on average, but the eight deeper than 0.1 eV were 0.3 off and the worst 1.2."}, "notes": ["Charges from +1 to −1 were calculated, in a supercell of 50 atoms whose images lie 10.7 Å apart. There, at one mean-value k-point, away from Γ, VASP relaxed ten defect structures with PBEsol, and then, with r²SCAN+rVV10, the best at each charge that the defect held. A relaxation stops, often at its first step in the second functional, once it is predicted to gain under 4 meV more in the first or 8 meV in the second, and that gain is counted. One that runs out of steps may have up to 50 meV left. The size correction (after Kumagai and Oba) uses a static permittivity of 13.3 to 15.6 by axis.", "Only the nearest neighbours are listed, so longer bonds may be left out.", "A shallow level's depth isn't the hybrid's own, since the model takes its mass and permittivity from the study in r²SCAN.", "The remaining notes are on the crystal's structure and ground state.", "The gap in r²SCAN+rVV10 is typically 20 to 30% too narrow, by our tests."], "caution": "Some of these results are doubtful; see the notes after them.", "structure": {"cell": {"a": 4.354, "c": 7.581}, "sites": [["Ba", "1a", 0, 0, 0], ["Mg", "2d", "1/3", "2/3", 0.3772], ["P", "2d", "1/3", "2/3", 0.7231]], "relaxed_in": "r²SCAN+rVV10", "starting_structure": "a calculated one from the Materials Project"}, "values": {"host_band_gap_eV": 1.79, "stable_charges": [1, 0], "transition_levels": [{"charges": "+1/0", "above_valence_band_eV": 1.76, "below_conduction_band_eV": 0.03, "kind": "shallow donor"}]}, "ground_state": {"method": "r²SCAN+rVV10", "program": "our DFT code", "energy_above_hull_meV_per_atom": 0, "magnetic_order": "none"}, "notes_on_the_results": {"notes": ["VASP then ran HSE06 on two of the defect's structures and on the perfect cell, with the atoms held. Those are the states that were stable in r²SCAN or might become so, and the hybrid hasn't tested any other charge. The valence-band top is the perfect cell's highest level, moved by r²SCAN's step from its k-point to the true top, and the gap of 1.8 eV is HSE06's by our DFT code.", "As the Fermi level rises through the gap, the defect's charge goes from +1 to 0. (+1/0) is shallow: no deeper state of its electron was found, and a hydrogen-like model with a calculated band mass of 0.41 free-electron masses binds it by roughly 0.028 eV. No negative state was found to be stable in the gap.", "Counting from the valence-band top, the study from r²SCAN+rVV10's energies, in the same gap, has (+1/0) shallow, about 0.028 eV from the conduction-band bottom by a hydrogen-like model.", "At a charge of +1, it has 4 Mg at 2.04 to 2.18 Å, where P had 4 Mg at 2.63 Å and 3 Ba at 3.27 Å (of which 3 Ba are now 3.89 to 3.92 Å away), and lies 0.7 Å off the site.", "At a charge of −1 the extra electrons spread widely from each of the search's usual starting structures that settled in PBEsol, whose conduction band lies too low. A DX centre isn't ruled out."]}, "run_times": {"this_property": ["Our DFT code, r²SCAN single point, 2 runs (5 atoms): 5 s (81 k-points) and 7 s (375 k-points) on 4 vCPUs (AMD EPYC).", "Our DFT code, r²SCAN single point with band energies, 4 runs (5 atoms): from 4 s (81 k-points, bands at 12 k-points) to 7 s (81 k-points, bands at 68 k-points) on 4 vCPUs (AMD EPYC), summing to 23 s.", "Our DFT code, HSE06 single point (5 atoms, 144 k-points): 18 s on 16 vCPUs (AMD EPYC).", "Our DFT code, r²SCAN DFPT Γ-point phonons, permittivity and Born charges with their ground state (5 atoms, 144 k-points, further k-points of its own for the field's response): 20 s on 16 vCPUs (AMD EPYC).", "pydefect, finite-size charge corrections, 11 runs: 2 to 3 s each on 4 vCPUs, summing to 24 s.", "Its runs, timed or not, include those on the perfect crystal, and the semilocal search for the defect's structures."]}}